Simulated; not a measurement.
{"formula": "LaRhS3", "space_group": "Pnma", "property": "surface energy and band edges", "of": {"face": "(1 0 0)", "termination": "half a plane of S, with La at 0.79 Å beneath it as cut"}, "method": {"name": "r²SCAN on a slab, with HSE06 for the band edges that are marked so", "program": "dft", "known_error": "In our tests on ten faces, ionisation energies were on average 0.4 eV off in HSE06 and 0.8 in r²SCAN, and up to 1.1 and 1.7 too low (MgO), and seven faces' affinities 0.3 and 0.4 eV off on average, and up to 0.9 and 1.2; the surface energy is untested."}, "notes": ["The band edges are the crystal's own, and leave out the face's states in the gap.", "The cut leaves half of one plane on each side, and a face that ends in a whole plane can have very different values.", "The cut breaks 16.0 La–S (2.98 to 3.26 Å) and 4.0 Rh–S (2.35 Å) bonds per nm², for the two new faces together.", "The slab is bare and stoichiometric. A learned potential (PET-OMat) chose its cut and starting positions, from which r²SCAN relaxed it, with its middle held. A reconstruction may have been missed."], "caution": "Some of these results are doubtful; see the notes after them.", "structure": {"cell": {"a": 7.827, "b": 3.829, "c": 13.073}, "sites": [["La", "4c", 0.0987, 0.25, 0.1708], ["Rh", "4c", 0.3307, 0.25, 0.9498], ["S", "4c", -0.002, 0.25, 0.4006], ["S", "4c", 0.1849, 0.25, 0.7879], ["S", "4c", 0.3395, 0.25, 0.5013]], "relaxed_in": "r²SCAN", "starting_structure": "a calculated one from the Alexandria database", "slab": {"atoms": 60, "thickness_A": 23.5, "surface_cell": {"a": 3.83, "b": 13.07, "gamma": 90.0}}}, "values": {"surface_energy_J_per_m2": 0.97, "ionisation_energy_eV": 5.49, "electron_affinity_eV": 4.63, "ionisation_energy_hse06_eV": 5.72, "electron_affinity_hse06_eV": 4.44, "gap_at_face_eV": 0.71, "empty_surface_states_below_conduction_bottom_eV": 0.15, "tensile_surface_stress_averaged_over_directions_N_per_m": 1.0, "outer_atoms_move_out_from_slab_middle_A": {"S": 0.11}}, "ground_state": {"method": "r²SCAN", "program": "dft", "energy_above_hull_meV_per_atom": 8, "magnetic_order": "none"}, "notes_on_the_results": {"notes": ["Those differ slightly, which adds to the error of any difference between the runs, and can by itself fail a check.", "The band edges in HSE06 rest on its gap for the crystal, of 1.28 eV. In our tests on eight semiconductors of Ru or Ir, HSE06's gaps were 0.3 eV wider than measured on average, and r²SCAN's were the nearer in six.", "The remaining notes are on the crystal's structure and ground state.", "At its size, the gap in r²SCAN is typically 20 to 40% too narrow, by our tests, and can be under half the real one."]}, "run_times": {"this_property": ["The learned potential PET-OMat, first guess at the structure, which DFT may not use (20 atoms): 8 s on 4 vCPUs (Intel Xeon).", "The learned potential PET-OMat, screening and relaxations of candidate slabs, 3 runs (at most 128 atoms): from 54 s (1 face) to 8.0 min (15 faces) on 16 vCPUs (AMD EPYC), summing to 10 min.", "r²SCAN relaxation in a fixed cell, 2 runs (cell with vacuum): 69 s (20 atoms, 18 k-points, 6 steps) and 85 s (40 atoms, 12 k-points, 4 steps) on 4 vCPUs (Intel Xeon).", "r²SCAN relaxation in a fixed cell, 4 runs (cell with vacuum): from 24 s (60 atoms, 12 k-points, 4 steps) to 1.9 min (60 atoms, 12 k-points, 7 steps) on 16 vCPUs, summing to 4.8 min.", "r²SCAN single point, 6 runs: from 23 s (20 atoms, 96 k-points) to 71 s (20 atoms, 32 k-points, cell with vacuum) on 4 vCPUs, summing to 3.9 min.", "r²SCAN single point, 6 runs (cell with vacuum): from 14 s (40 atoms, 10 k-points) to 65 s (60 atoms, 16 k-points) on 16 vCPUs (Intel Xeon), summing to 4.0 min.", "r²SCAN single point with band energies, 3 runs (cell with vacuum): from 1.7 min (40 atoms, 32 k-points, bands at 26 k-points) to 2.2 min (60 atoms, 16 k-points, bands at 21 k-points) on 16 vCPUs (Intel Xeon), summing to 6.1 min.", "r²SCAN single point with band energies, 2 runs (20 atoms, bands at 1 k-point): 35 s (42 k-points) and 44 s (64 k-points) on 4 vCPUs (Intel Xeon).", "HSE06 single point with band energies (20 atoms, 42 k-points, bands at 2 k-points): 83 s on 16 vCPUs (Intel Xeon).", "HSE06 single point (20 atoms, 42 k-points): 6.7 min on 16 vCPUs (AMD EPYC).", "HSE06 single point, 3 runs (cell with vacuum): from 87 s (20 atoms, 15 k-points) to 4.0 min (40 atoms, 10 k-points) on 16 vCPUs (Intel Xeon), summing to 9.3 min.", "Together these used 12 vCPU-hours.", "These runs were for 3 cuts of its faces together."]}}